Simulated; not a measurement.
{"material": "LiAg2Al", "structure_type": "space group Fm-3m", "space_group": "Fm-3m (225)", "method": "Plane-wave PAW DFT, on a perfect, fully ordered crystal. r²SCAN, PBEsol and RPBE each relaxed it at 0 K within its space group, and searched its primitive cell for a lower electronic or magnetic state. Each keeps its own lattice. The main method is r²SCAN, whose lattice and moments any further method takes, with no such search. Spin–orbit coupling is left out unless it's named. Each film or square line is a flawless single crystal at 295 K, with the bulk's bands, and with walls that are assumed to scatter every electron diffusely. Grain boundaries, liners, surface states and confinement are left out, so the narrowest widths only show that model's limit. It's solved in the relaxation-time approximation, in which each state takes the transport time of the nearest patch of the Fermi surface in the bulk's full Boltzmann solution for scattering by phonons. A mean is over 192 evenly spread orientations, as for long grains in series.", "lab_check": "This model passed its lab check on elemental metals' films. With diffuse faces the main method differed from 16 measured rises in resistivity of thin single-crystal films, of 6 elemental metals and nearly all from one laboratory, by 39% on average (12 too low), where our limit for passing is 50%, and gave about half of the one magnet's. It differed from 12 less certain values by a factor of 1.5 on average. An earlier study of this model missed a stricter limit on more films. Lines are unchecked. No compound has a firm check.", "conventional_cell_by_method": {"r²SCAN": {"a_A": 6.286}, "PBEsol": {"a_A": 6.238}, "RPBE": {"a_A": 6.4207}}, "primitive_cell_in_r²SCAN": {"vectors_A": [[0.0, 3.143, 3.143], [3.143, 0.0, 3.143], [3.143, 3.143, 0.0]], "fractional_sites": [["Li", 0.0, 0.0, 0.0], ["Ag", 0.25, 0.25, 0.25], ["Ag", 0.75, 0.75, 0.75], ["Al", 0.5, 0.5, 0.5]]}, "largest_difference_from_a_fuller_solution_on_the_Cartesian_axes_at_5_to_20_nm_percent": {"r²SCAN": 0.4, "PBEsol": 0.6, "RPBE": 0.5, "r²SCAN with spin–orbit coupling": 0.4}, "widths_nm": [2, 3, 4, 5, 7, 10, 15, 20, 30, 50], "mean_resistivity_uohm_cm": {"r²SCAN": {"bulk": 4.72, "film": [21.9, 16.9, 14.2, 12.5, 10.5, 8.85, 7.5, 6.8, 6.08, 5.5], "line": [46.3, 32.7, 25.8, 21.7, 16.9, 13.2, 10.3, 8.87, 7.42, 6.27]}, "PBEsol": {"bulk": 4.6, "film": [21.5, 16.6, 13.9, 12.3, 10.3, 8.67, 7.35, 6.65, 5.94, 5.37], "line": [45.6, 32.2, 25.4, 21.3, 16.6, 13.0, 10.1, 8.7, 7.27, 6.14]}, "RPBE": {"bulk": 5.33, "film": [23.4, 18.1, 15.2, 13.5, 11.3, 9.61, 8.2, 7.47, 6.72, 6.12], "line": [48.5, 34.3, 27.2, 22.9, 17.9, 14.1, 11.1, 9.6, 8.09, 6.92]}, "r²SCAN with spin–orbit coupling": {"bulk": 4.81, "film": [22.1, 17.1, 14.4, 12.7, 10.6, 8.96, 7.6, 6.9, 6.17, 5.59], "line": [46.7, 33.0, 26.0, 21.8, 17.0, 13.3, 10.4, 8.98, 7.52, 6.37]}}, "least_and_most_of_the_orientations_tried_in_r²SCAN_uohm_cm": {"film": {"5 nm": [10.9, 13.6], "10 nm": [8.18, 9.35], "20 nm": [6.52, 7.02]}, "line": {"5 nm": [18.1, 23.3], "10 nm": [11.8, 13.9], "20 nm": [8.34, 9.17]}}, "by_top_face_in_r²SCAN_uohm_cm": {"(001), with the current along [110]": {"film": {"5 nm": 12.9, "10 nm": 9.13, "20 nm": 6.98}, "line": {"5 nm": 23.1, "10 nm": 13.8, "20 nm": 9.09}}, "(001), with the current at right angles to [110]": {"film": {"5 nm": 12.9, "10 nm": 9.13, "20 nm": 6.98}, "line": {"5 nm": 23.1, "10 nm": 13.8, "20 nm": 9.09}}, "(110), with the current along [1-10]": {"film": {"5 nm": 11.0, "10 nm": 8.21, "20 nm": 6.52}, "line": {"5 nm": 23.2, "10 nm": 13.8, "20 nm": 9.09}}, "(110), with the current at right angles to [1-10]": {"film": {"5 nm": 10.9, "10 nm": 8.18, "20 nm": 6.57}, "line": {"5 nm": 20.8, "10 nm": 12.9, "20 nm": 8.78}}, "(111), with the current along [10-1]": {"film": {"5 nm": 13.4, "10 nm": 9.26, "20 nm": 6.95}, "line": {"5 nm": 23.3, "10 nm": 13.9, "20 nm": 9.17}}, "(111), with the current at right angles to [10-1]": {"film": {"5 nm": 13.4, "10 nm": 9.26, "20 nm": 6.95}, "line": {"5 nm": 21.1, "10 nm": 12.9, "20 nm": 8.75}}}, "mean_resistivity_of_a_10_nm_line": {"range_across_methods_as_percent_of_their_mean": 8.4, "over_copper's_in_the_same_functional": {"r²SCAN": 1.63, "PBEsol": 1.61, "RPBE": 1.62, "r²SCAN with spin–orbit coupling": 1.64}}, "mean_resistivity_of_a_5_nm_line": {"range_across_methods_as_percent_of_their_mean": 7.2, "over_copper's_in_the_same_functional": {"r²SCAN": 1.49, "PBEsol": 1.48, "RPBE": 1.48, "r²SCAN with spin–orbit coupling": 1.51}}, "run_times": ["r²SCAN relaxation of the crystal, with a search for lower electronic states, in the DFT code (4 atoms): 19 s on 32 vCPUs (AMD EPYC).", "PBEsol relaxation of the crystal, with a search for lower electronic states, in the DFT code (4 atoms): 18 s on 32 vCPUs (Intel Xeon).", "RPBE relaxation of the crystal, with a search for lower electronic states, in the DFT code (4 atoms): 26 s on 32 vCPUs (AMD EPYC 9755).", "r²SCAN phonons and phonon-limited resistivity, in the DFT code (4 atoms): 255 s on 32 vCPUs (Intel Xeon).", "PBEsol phonons and phonon-limited resistivity, in the DFT code (4 atoms): 178 s on 32 vCPUs (Intel Xeon).", "RPBE phonons and phonon-limited resistivity, in the DFT code (4 atoms): 437 s on 32 vCPUs (Intel Xeon).", "r²SCAN with spin–orbit coupling phonons and phonon-limited resistivity, in the DFT code (4 atoms): 852 s on 32 vCPUs (Intel Xeon)."]}